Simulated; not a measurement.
{"formula": "V12IrSn3", "space_group": "Pmmm", "property": "magnetic moments under pressure", "method": {"name": "r²SCAN, from cells of slightly less and more volume with the shape and atoms relaxed, at 0 K", "program": "dft", "known_error": "In our tests of r²SCAN on three strongly magnetic metals, the net moment's fall with pressure was within 12% of the measured one in two of them, but three times too small in YFe₂, and in 29 crystals whose d ln m/d ln V was 1 or more, another meta-GGA found no magnetic order in half, and typically differed by a factor of two in the rest."}, "notes": ["The values leave out spin–orbit coupling.", "The remaining notes are on the crystal's structure and ground state.", "r²SCAN can give a metal moments that are too large, or that the real one lacks, and can choose the wrong order."], "caution": "The crystal's structure or ground state is in some doubt; see the notes after the results.", "structure": {"cell": {"a": 4.912, "b": 4.908, "c": 9.835}, "sites": [["V", "2m", 0, 0.2605, 0], ["V", "2n", 0, 0.248, 0.5], ["V", "2s", 0.5, 0, 0.1146], ["V", "2s", 0.5, 0, 0.3692], ["V", "4x", 0.2566, 0.5, 0.2395], ["Ir", "1f", 0.5, 0.5, 0], ["Sn", "1h", 0.5, 0.5, 0.5], ["Sn", "2q", 0, 0, 0.2487]], "relaxed_in": "r²SCAN", "starting_structure": "a calculated one from the Alexandria database"}, "values": {"log_moment_slope_with_log_volume": 7.54, "hydrostatic_bulk_modulus_GPa": 143}, "ground_state": {"method": "r²SCAN", "program": "dft", "energy_above_hull_meV_per_atom": 40, "magnetic_order": "antiferromagnetic"}, "notes_on_the_results": {"notes": ["With 2% less and more volume (steps of 0.02 in ln V), and the shape and atoms relaxed, in the same magnetic order, the pressure changes by +2.97 and −2.73 GPa, which is a bulk modulus of 143 GPa. Each 1% of volume changes a by 0.32%, b by 0.34% and c by 0.34%.", "The integral of the spin density's size, which is 0.66 μB per atom, changes by −15.95% when squeezed and by +14.20% when stretched, so d ln m/d ln V is 7.54.", "The remaining notes are on the crystal's structure and ground state.", "In its magnetic order, a distortion shifts atoms by up to 0.01 Å, which is averaged out in the structure that is given."]}, "run_times": {"this_property": ["r²SCAN relaxation in a fixed cell, 6 runs (32 atoms, 192 k-points, spin-polarised): from 6.8 min (3 steps) to 16 min (2 steps) on 16 vCPUs (Intel Xeon), summing to 69 min."]}}